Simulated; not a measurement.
{"material": "amorphous In₀.₈Si₀.₂O₁.₆ on Si", "family": "amorphous insulators on silicon, germanium and other cubic channels", "design": {"channel": "Si", "host": "In", "guest": "Si", "share": 0.2, "nitrogen": 0}, "what": "one periodic stack of amorphous In₀.₈Si₀.₂O₁.₆ and Si(001), with two interfaces", "formula": "In40O96Si98", "method": "A stack is periodic, with two abrupt interfaces on Si(001), and has no native oxide, interlayer, hydrogen or fixed charge. The insulator has just enough extra anions to take the electrons of the faces' cut bonds. The insulator was melted and quenched between the faces by the learned potential PET-MAD, with every mass set to 25 u, under restraints that keep the channel whole, its back bonds free of anions, the anions apart and the film unpolarised. Then r²SCAN relaxed it for up to about eight steps at one k-point, with the channel's inner planes held, and lined up the two sides by the potentials at their atoms. The insulator's edges are medians over 6 cells of the glass alone, which PET-MAD quenched and r²SCAN relaxed. They are from PBE0 with 1/ε∞ of exact exchange, in one snapshot of PET-MAD's zero-point and 300 K vibrations. The channel's edges are HSE06's at r²SCAN's lattice, with the valence edge raised as spin–orbit coupling raises r²SCAN's. The code is our DFT code, but for the channel's lattice and spin–orbit shift and the glass's ε∞, which are VASP's.", "check_against_measurements": {"summary": "This method failed its check, against internal photoemission from one group on 12 channels and photoemission from seven groups on silicon. Between channels, a change in the insulator's conduction edge over the channel's valence edge was 0.68 eV off (root mean square), where 0.5 was allowed and predicting no change gives 0.70. A change of insulator was 0.69 eV off for electrons, against 0.64, and 0.87 for holes, against 0.92. Without silica, both were about twice as far off as predicting no change. Against internal photoemission, the conduction edges of insulators other than silica lay 0.5 eV too low on silicon, on average, and 0.5 eV too high on germanium. Barriers for holes were 0.7 eV too high on average, and Al₂O₃'s and HfO₂'s on silicon 0.9 to 2.3 eV too high. Nine of the alloy channels weren't compared, SiGe among them. The channel's gap, which the barrier for electrons subtracts, is unchecked, as are the density, the permittivity and the bonds.", "properties": {}}, "caveats": ["The potential feels no long-range field, and it sets where the ions near the interface end up, and so the interface's dipole. Melting eight pairs again in r²SCAN moved their mean barriers by up to 0.7 eV, and the standard errors leave that out.", "A stack has a gap if r²SCAN gives it over 0.3 eV at its one k-point. The others are averaged in, and the mean is unsound if they are the majority.", "By our own rule, a cell is partly crystallised if its cations' strongest Bragg peak is over half a perfect crystal's. Glassy ones have 0.15 to 0.4 of it, and some lie between.", "The hybrid's gaps of these glasses can miss those of real films by about 2 eV either way. Silica's is 9.9 eV against a measured 8.9 (Afanas'ev and Stesmans, 2000)."], "this_stack": {"electron_barrier_ev": null, "hole_barrier_ev": null, "r2scan_gap_at_one_k_point_ev": 0.205}, "mean_of_all_stacks": {"electron_barrier_ev": null, "hole_barrier_ev": null, "percent_with_a_gap": 20.0}, "partly_crystallised": false, "strongest_bragg_peak_of_the_cations": 0.259, "mean_atom_of_the_channel_faces": {"bonds_to_insulator_anions": 2.125, "bonds_to_insulator_cations": 0.0, "bonds_along_the_face": 0.0, "share_with_under_four_bonds": 0.0}, "largest_force_left_ev_angstrom": 0.211, "quench_ps": 14.7, "structure_from_learned_potential": {"lattice_angstrom": [[10.88, 0.0, 0.0], [0.0, 10.88, 0.0], [0.0, 0.0, 31.95]], "sites_fractional": [["Si", 0.0225, 0.0215, 0.4275], ["Si", 0.2387, 0.2202, 0.4284], ["Si", 0.0156, 0.5181, 0.4232], ["Si", 0.2275, 0.7172, 0.4249], ["Si", 0.5131, 0.0234, 0.4244], ["Si", 0.7312, 0.2206, 0.4325], ["Si", 0.5496, 0.5067, 0.4517], ["Si", 0.7158, 0.7212, 0.4232], ["Si", 0.1294, 0.3703, 0.3861], ["Si", 0.3739, 0.1254, 0.3815], ["Si", 0.1232, 0.8703, 0.3855], ["Si", 0.3616, 0.6289, 0.3776], ["Si", 0.6252, 0.3773, 0.3928], ["Si", 0.8749, 0.1247, 0.3862], ["Si", 0.6219, 0.8761, 0.384], ["Si", 0.8673, 0.6205, 0.3823], ["Si", 0.9988, 0.2504, 0.3423], ["Si", 0.2478, 0.9957, 0.3411], ["Si", 0.9958, 0.7498, 0.3414], ["Si", 0.2473, 0.4916, 0.34], ["Si", 0.5025, 0.257, 0.3433], ["Si", 0.7512, 0.0001, 0.3418], ["Si", 0.4989, 0.7516, 0.3404], ["Si", 0.7445, 0.4919, 0.3422], ["Si", 0.125, 0.125, 0.298], ["Si", 0.375, 0.375, 0.298], ["Si", 0.125, 0.625, 0.298], ["Si", 0.375, 0.875, 0.298], ["Si", 0.625, 0.125, 0.298], ["Si", 0.875, 0.375, 0.298], ["Si", 0.625, 0.625, 0.298], ["Si", 0.875, 0.875, 0.298], ["Si", 0.0, 0.0, 0.2554], ["Si", 0.25, 0.25, 0.2554], ["Si", 0.0, 0.5, 0.2554], ["Si", 0.25, 0.75, 0.2554], ["Si", 0.5, 0.0, 0.2554], ["Si", 0.75, 0.25, 0.2554], ["Si", 0.5, 0.5, 0.2554], ["Si", 0.75, 0.75, 0.2554], ["Si", 0.125, 0.375, 0.2128], ["Si", 0.375, 0.125, 0.2128], ["Si", 0.125, 0.875, 0.2128], ["Si", 0.375, 0.625, 0.2128], ["Si", 0.625, 0.375, 0.2128], ["Si", 0.875, 0.125, 0.2128], ["Si", 0.625, 0.875, 0.2128], ["Si", 0.875, 0.625, 0.2128], ["Si", 0.0, 0.25, 0.1703], ["Si", 0.25, 0.0, 0.1703], ["Si", 0.0, 0.75, 0.1703], ["Si", 0.25, 0.5, 0.1703], ["Si", 0.5, 0.25, 0.1703], ["Si", 0.75, 0.0, 0.1703], ["Si", 0.5, 0.75, 0.1703], ["Si", 0.75, 0.5, 0.1703], ["Si", 0.125, 0.125, 0.1277], ["Si", 0.375, 0.375, 0.1277], ["Si", 0.125, 0.625, 0.1277], ["Si", 0.375, 0.875, 0.1277], ["Si", 0.625, 0.125, 0.1277], ["Si", 0.875, 0.375, 0.1277], ["Si", 0.625, 0.625, 0.1277], ["Si", 0.875, 0.875, 0.1277], ["Si", 0.9998, 0.0033, 0.0865], ["Si", 0.2481, 0.2504, 0.0842], ["Si", 0.0037, 0.499, 0.0844], ["Si", 0.2477, 0.7501, 0.0837], ["Si", 0.5037, 0.0034, 0.0839], ["Si", 0.7449, 0.2525, 0.0841], ["Si", 0.4916, 0.5068, 0.0832], ["Si", 0.7446, 0.7579, 0.0849], ["Si", 0.133, 0.3812, 0.04], ["Si", 0.3786, 0.1282, 0.0416], ["Si", 0.1255, 0.8839, 0.0436], ["Si", 0.3612, 0.6272, 0.0366], ["Si", 0.621, 0.3825, 0.0413], ["Si", 0.8785, 0.1286, 0.0443], ["Si", 0.6281, 0.8866, 0.0378], ["Si", 0.8779, 0.634, 0.046], ["Si", 0.9849, 0.269, 0.0008], ["Si", 0.2698, 0.9862, 0.0001], ["Si", 0.9843, 0.7738, 0.0023], ["Si", 0.2565, 0.4901, 0.9793], ["Si", 0.4678, 0.2876, 0.9995], ["Si", 0.7865, 0.9919, 0.9962], ["Si", 0.5135, 0.7423, 0.9964], ["Si", 0.732, 0.5353, 0.0043], ["O", 0.3028, 0.6669, 0.6812], ["O", 0.4427, 0.6908, 0.6149], ["O", 0.9587, 0.4543, 0.4648], ["O", 0.3356, 0.8685, 0.976], ["O", 0.1325, 0.1183, 0.4387], ["O", 0.5147, 0.0966, 0.8896], ["O", 0.5379, 0.2368, 0.9573], ["O", 0.8801, 0.3647, 0.9815], ["O", 0.0838, 0.9663, 0.7957], ["O", 0.3757, 0.1602, 0.6563], ["O", 0.1486, 0.6369, 0.6106], ["In", 0.4168, 0.1296, 0.5179], ["In", 0.3081, 0.5402, 0.6268], ["O", 0.3302, 0.8836, 0.7816], ["O", 0.6706, 0.2632, 0.796], ["In", 0.8266, 0.7085, 0.6774], ["O", 0.9528, 0.1048, 0.7472], ["In", 0.9447, 0.5012, 0.7629], ["O", 0.3338, 0.8247, 0.8828], ["Si", 0.0043, 0.4084, 0.5112], ["O", 0.7529, 0.0695, 0.9544], ["O", 0.1418, 0.5213, 0.7782], ["O", 0.8813, 0.3484, 0.8], ["In", 0.8448, 0.9452, 0.8559], ["O", 0.7695, 0.2068, 0.5657], ["In", 0.5857, 0.1179, 0.8247], ["O", 0.1139, 0.6251, 0.4385], ["In", 0.726, 0.4204, 0.8402], ["In", 0.9174, 0.9118, 0.6029], ["O", 0.815, 0.2861, 0.6429], ["O", 0.3376, 0.3539, 0.7358], ["O", 0.2826, 0.8127, 0.5472], ["In", 0.8052, 0.2408, 0.7438], ["In", 0.7027, 0.3582, 0.5314], ["O", 0.7811, 0.5572, 0.9556], ["O", 0.445, 0.9915, 0.47], ["O", 0.218, 0.0776, 0.9653], ["O", 0.1239, 0.2113, 0.7976], ["O", 0.3687, 0.3863, 0.9786], ["O", 0.9357, 0.3666, 0.7188], ["Si", 0.5321, 0.2349, 0.9073], ["In", 0.8552, 0.5988, 0.5822], ["O", 0.8574, 0.5748, 0.8185], ["O", 0.7797, 0.0332, 0.6247], ["O", 0.6796, 0.4909, 0.5862], ["O", 0.2212, 0.9347, 0.63], ["O", 0.3906, 0.9219, 0.7039], ["Si", 0.4759, 0.851, 0.795], ["O", 0.0899, 0.8866, 0.8964], ["Si", 0.7015, 0.9506, 0.7533], ["O", 0.0972, 0.2122, 0.6512], ["In", 0.1668, 0.1045, 0.603], ["O", 0.8827, 0.8762, 0.9837], ["In", 0.8986, 0.8312, 0.5036], ["In", 0.212, 0.9248, 0.8448], ["O", 0.1351, 0.4496, 0.9525], ["O", 0.8972, 0.3794, 0.8895], ["O", 0.2108, 0.0726, 0.7369], ["In", 0.7065, 0.6873, 0.9145], ["O", 0.6551, 0.3441, 0.7131], ["O", 0.6493, 0.6331, 0.683], ["In", 0.245, 0.249, 0.6915], ["O", 0.4803, 0.9856, 0.5574], ["Si", 0.9418, 0.6656, 0.8465], ["In", 0.4458, 0.2672, 0.6037], ["In", 0.4266, 0.8279, 0.5039], ["O", 0.9691, 0.8281, 0.6586], ["O", 0.6608, 0.0719, 0.7257], ["Si", 0.4512, 0.589, 0.8002], ["In", 0.3759, 0.873, 0.6], ["In", 0.6684, 0.4451, 0.6558], ["O", 0.9638, 0.9881, 0.4739], ["O", 0.3312, 0.553, 0.8331], ["O", 0.5742, 0.76, 0.5373], ["O", 0.6146, 0.5448, 0.8829], ["O", 0.9522, 0.6619, 0.7287], ["In", 0.2936, 0.2465, 0.8376], ["In", 0.5297, 0.0593, 0.6756], ["Si", 0.7512, 0.1769, 0.6156], ["In", 0.4343, 0.5158, 0.8981], ["O", 0.5046, 0.2932, 0.5386], ["O", 0.0903, 0.6248, 0.8489], ["In", 0.5177, 0.3342, 0.758], ["Si", 0.181, 0.5233, 0.8273], ["O", 0.9327, 0.8003, 0.8238], ["In", 0.4895, 0.7398, 0.679], ["In", 0.1705, 0.6606, 0.5459], ["O", 0.0286, 0.2644, 0.5154], ["In", 0.9633, 0.5128, 0.9369], ["O", 0.7786, 0.2462, 0.4805], ["O", 0.8952, 0.6631, 0.8942], ["O", 0.3147, 0.5919, 0.941], ["O", 0.5751, 0.8649, 0.7573], ["In", 0.3235, 0.4054, 0.5098], ["Si", 0.0854, 0.0965, 0.7684], ["In", 0.1495, 0.7746, 0.6585], ["Si", 0.2738, 0.9298, 0.7344], ["O", 0.4301, 0.1994, 0.7983], ["In", 0.9818, 0.8348, 0.756], ["O", 0.1661, 0.3917, 0.851], ["O", 0.5382, 0.7628, 0.944], ["O", 0.3078, 0.2446, 0.4744], ["O", 0.8915, 0.4502, 0.5424], ["In", 0.506, 0.902, 0.8978], ["O", 0.8043, 0.9518, 0.5425], ["O", 0.5485, 0.4782, 0.8036], ["O", 0.4061, 0.6146, 0.7538], ["O", 0.3505, 0.5295, 0.5578], ["O", 0.9256, 0.112, 0.8761], ["O", 0.2148, 0.1045, 0.8695], ["O", 0.5, 0.9482, 0.8313], ["O", 0.8051, 0.8658, 0.7322], ["O", 0.5428, 0.9002, 0.6392], ["In", 0.0915, 0.0671, 0.919], ["In", 0.8235, 0.2315, 0.928], ["In", 0.9972, 0.2753, 0.844], ["O", 0.589, 0.6425, 0.4338], ["O", 0.2969, 0.1969, 0.5675], ["O", 0.2905, 0.7567, 0.4677], ["O", 0.1813, 0.4366, 0.6719], ["O", 0.8743, 0.5346, 0.6446], ["O", 0.6157, 0.4957, 0.4978], ["O", 0.7749, 0.7579, 0.467], ["O", 0.7779, 0.765, 0.6065], ["O", 0.7384, 0.0012, 0.8008], ["In", 0.2163, 0.7716, 0.9332], ["O", 0.1365, 0.4804, 0.5207], ["In", 0.6503, 0.8991, 0.5795], ["O", 0.0015, 0.1932, 0.9557], ["O", 0.4964, 0.7202, 0.8184], ["In", 0.2596, 0.5275, 0.7249], ["O", 0.4237, 0.3232, 0.8871], ["O", 0.0222, 0.0358, 0.5697], ["In", 0.9043, 0.1241, 0.5238], ["O", 0.158, 0.8401, 0.724], ["O", 0.0558, 0.6976, 0.9647], ["O", 0.6184, 0.121, 0.4398], ["O", 0.6667, 0.2757, 0.8882], ["In", 0.5325, 0.593, 0.5641], ["O", 0.4669, 0.4301, 0.6367], ["O", 0.6143, 0.6294, 0.0014], ["O", 0.9813, 0.721, 0.5474], ["O", 0.6996, 0.8627, 0.8872], ["O", 0.4036, 0.4951, 0.459], ["In", 0.988, 0.3758, 0.6571], ["O", 0.6048, 0.1856, 0.6285]]}, "structure_after_r2scan": {"lattice_angstrom": [[10.88, 0.0, 0.0], [0.0, 10.88, 0.0], [0.0, 0.0, 31.95]], "sites_fractional": [["Si", 0.0258, 0.0193, 0.4268], ["Si", 0.2407, 0.219, 0.4283], ["Si", 0.0179, 0.5161, 0.4231], ["Si", 0.2296, 0.7156, 0.4265], ["Si", 0.5146, 0.0214, 0.4242], ["Si", 0.7342, 0.2163, 0.432], ["Si", 0.5562, 0.4996, 0.448], ["Si", 0.7187, 0.7191, 0.4225], ["Si", 0.1322, 0.3697, 0.3866], ["Si", 0.3759, 0.1244, 0.3816], ["Si", 0.127, 0.8685, 0.385], ["Si", 0.362, 0.632, 0.3777], ["Si", 0.6298, 0.3719, 0.3904], ["Si", 0.8777, 0.1225, 0.3854], ["Si", 0.6242, 0.8757, 0.3841], ["Si", 0.8703, 0.6184, 0.3824], ["Si", 0.0007, 0.2509, 0.3422], ["Si", 0.2491, 0.9963, 0.341], ["Si", 0.9969, 0.7488, 0.3414], ["Si", 0.2483, 0.4918, 0.3402], ["Si", 0.5029, 0.2552, 0.3425], ["Si", 0.7513, 0.0001, 0.3414], ["Si", 0.5009, 0.7524, 0.3405], ["Si", 0.7463, 0.4925, 0.3416], ["Si", 0.125, 0.125, 0.298], ["Si", 0.375, 0.375, 0.298], ["Si", 0.125, 0.625, 0.298], ["Si", 0.375, 0.875, 0.298], ["Si", 0.625, 0.125, 0.298], ["Si", 0.875, 0.375, 0.298], ["Si", 0.625, 0.625, 0.298], ["Si", 0.875, 0.875, 0.298], ["Si", 0.0, 0.0, 0.2554], ["Si", 0.25, 0.25, 0.2554], ["Si", 0.0, 0.5, 0.2554], ["Si", 0.25, 0.75, 0.2554], ["Si", 0.5, 0.0, 0.2554], ["Si", 0.75, 0.25, 0.2554], ["Si", 0.5, 0.5, 0.2554], ["Si", 0.75, 0.75, 0.2554], ["Si", 0.125, 0.375, 0.2128], ["Si", 0.375, 0.125, 0.2128], ["Si", 0.125, 0.875, 0.2128], ["Si", 0.375, 0.625, 0.2128], ["Si", 0.625, 0.375, 0.2128], ["Si", 0.875, 0.125, 0.2128], ["Si", 0.625, 0.875, 0.2128], ["Si", 0.875, 0.625, 0.2128], ["Si", 0.0, 0.25, 0.1703], ["Si", 0.25, 0.0, 0.1703], ["Si", 0.0, 0.75, 0.1703], ["Si", 0.25, 0.5, 0.1703], ["Si", 0.5, 0.25, 0.1703], ["Si", 0.75, 0.0, 0.1703], ["Si", 0.5, 0.75, 0.1703], ["Si", 0.75, 0.5, 0.1703], ["Si", 0.125, 0.125, 0.1277], ["Si", 0.375, 0.375, 0.1277], ["Si", 0.125, 0.625, 0.1277], ["Si", 0.375, 0.875, 0.1277], ["Si", 0.625, 0.125, 0.1277], ["Si", 0.875, 0.375, 0.1277], ["Si", 0.625, 0.625, 0.1277], ["Si", 0.875, 0.875, 0.1277], ["Si", 0.0006, 0.0019, 0.0866], ["Si", 0.2499, 0.2478, 0.0834], ["Si", 0.0067, 0.4954, 0.0844], ["Si", 0.2485, 0.7496, 0.0838], ["Si", 0.5045, 0.003, 0.0836], ["Si", 0.746, 0.2499, 0.085], ["Si", 0.491, 0.507, 0.0834], ["Si", 0.7466, 0.7554, 0.0853], ["Si", 0.1316, 0.3742, 0.0383], ["Si", 0.3824, 0.1274, 0.0399], ["Si", 0.1268, 0.8827, 0.0437], ["Si", 0.3593, 0.6265, 0.0357], ["Si", 0.6229, 0.3808, 0.0432], ["Si", 0.8747, 0.1233, 0.0449], ["Si", 0.6283, 0.8817, 0.0384], ["Si", 0.8815, 0.6314, 0.0468], ["Si", 0.9778, 0.2627, 0.0016], ["Si", 0.2688, 0.9854, 0.9997], ["Si", 0.9855, 0.7715, 0.0029], ["Si", 0.2501, 0.4833, 0.9824], ["Si", 0.4751, 0.2905, 0.9994], ["Si", 0.7836, 0.9839, 0.9979], ["Si", 0.5168, 0.7336, 0.9986], ["Si", 0.7354, 0.5305, 0.0065], ["O", 0.3063, 0.6607, 0.6825], ["O", 0.4405, 0.6929, 0.6171], ["O", 0.963, 0.451, 0.4647], ["O", 0.3294, 0.869, 0.9736], ["O", 0.1347, 0.1165, 0.4382], ["O", 0.4588, 0.0763, 0.9071], ["O", 0.5561, 0.2547, 0.9569], ["O", 0.8723, 0.3587, 0.9825], ["O", 0.0872, 0.9634, 0.7957], ["O", 0.3854, 0.1601, 0.6576], ["O", 0.1506, 0.6338, 0.6111], ["In", 0.4192, 0.1265, 0.5174], ["In", 0.3087, 0.5363, 0.6282], ["O", 0.3395, 0.8886, 0.7843], ["O", 0.6807, 0.2683, 0.795], ["In", 0.833, 0.7028, 0.6792], ["O", 0.9617, 0.1008, 0.7444], ["In", 0.9556, 0.4917, 0.7637], ["O", 0.3262, 0.8223, 0.8822], ["Si", 0.0116, 0.4044, 0.5108], ["O", 0.7426, 0.0565, 0.9556], ["O", 0.149, 0.5131, 0.7801], ["O", 0.8979, 0.3371, 0.8006], ["In", 0.844, 0.9308, 0.8597], ["O", 0.7738, 0.2038, 0.5643], ["In", 0.6019, 0.1211, 0.8257], ["O", 0.1128, 0.626, 0.4385], ["In", 0.7369, 0.4163, 0.8397], ["In", 0.9236, 0.9048, 0.6026], ["O", 0.8215, 0.2824, 0.6413], ["O", 0.3486, 0.3515, 0.7351], ["O", 0.286, 0.8145, 0.5487], ["In", 0.8133, 0.236, 0.7434], ["In", 0.708, 0.3565, 0.5304], ["O", 0.7824, 0.5549, 0.9576], ["O", 0.4459, 0.986, 0.4692], ["O", 0.2099, 0.0821, 0.9679], ["O", 0.132, 0.2083, 0.7951], ["O", 0.3746, 0.3872, 0.9772], ["O", 0.9373, 0.3641, 0.7177], ["Si", 0.5171, 0.2089, 0.9105], ["In", 0.8629, 0.595, 0.5821], ["O", 0.861, 0.5673, 0.8176], ["O", 0.7873, 0.03, 0.6233], ["O", 0.689, 0.4881, 0.5843], ["O", 0.2228, 0.9305, 0.6316], ["O", 0.3986, 0.9149, 0.705], ["Si", 0.4824, 0.8554, 0.8004], ["O", 0.0826, 0.8811, 0.8982], ["Si", 0.7092, 0.947, 0.756], ["O", 0.1037, 0.2087, 0.6517], ["In", 0.1686, 0.0986, 0.604], ["O", 0.8849, 0.8741, 0.9838], ["In", 0.9012, 0.8256, 0.5027], ["In", 0.2033, 0.9271, 0.848], ["O", 0.1318, 0.4445, 0.9519], ["O", 0.8805, 0.3636, 0.889], ["O", 0.2182, 0.0653, 0.7367], ["In", 0.7019, 0.6743, 0.9152], ["O", 0.6602, 0.3379, 0.7121], ["O", 0.6538, 0.6304, 0.6824], ["In", 0.251, 0.2439, 0.6927], ["O", 0.4869, 0.9806, 0.5556], ["Si", 0.9445, 0.6559, 0.8471], ["In", 0.45, 0.2633, 0.6036], ["In", 0.4307, 0.824, 0.5058], ["O", 0.973, 0.8236, 0.6593], ["O", 0.6712, 0.0672, 0.7273], ["Si", 0.4538, 0.5898, 0.8034], ["In", 0.3805, 0.8769, 0.6012], ["In", 0.6796, 0.4409, 0.656], ["O", 0.9675, 0.9826, 0.4728], ["O", 0.3352, 0.546, 0.8355], ["O", 0.5765, 0.7505, 0.5389], ["O", 0.6165, 0.5216, 0.8861], ["O", 0.9613, 0.6552, 0.7297], ["In", 0.2971, 0.2371, 0.8391], ["In", 0.5398, 0.0589, 0.6765], ["Si", 0.7571, 0.1733, 0.6143], ["In", 0.4367, 0.4955, 0.9054], ["O", 0.5051, 0.2927, 0.5373], ["O", 0.0927, 0.6161, 0.8499], ["In", 0.5255, 0.3355, 0.7591], ["Si", 0.1861, 0.5145, 0.8296], ["O", 0.9368, 0.7922, 0.8254], ["In", 0.4937, 0.7387, 0.6804], ["In", 0.1779, 0.6585, 0.5463], ["O", 0.0333, 0.2596, 0.5145], ["In", 0.9584, 0.5005, 0.9382], ["O", 0.7842, 0.2405, 0.4796], ["O", 0.8928, 0.6484, 0.894], ["O", 0.3102, 0.5857, 0.9415], ["O", 0.5812, 0.8668, 0.7624], ["In", 0.3346, 0.4081, 0.5083], ["Si", 0.0919, 0.0919, 0.7672], ["In", 0.1535, 0.7698, 0.6605], ["Si", 0.283, 0.9236, 0.7363], ["O", 0.4407, 0.1985, 0.8011], ["In", 0.9875, 0.8273, 0.7578], ["O", 0.168, 0.3825, 0.8522], ["O", 0.5349, 0.7506, 0.9459], ["O", 0.31, 0.2437, 0.474], ["O", 0.9002, 0.4464, 0.5423], ["In", 0.4982, 0.8942, 0.9031], ["O", 0.8077, 0.9475, 0.5409], ["O", 0.5558, 0.482, 0.8038], ["O", 0.406, 0.6167, 0.7572], ["O", 0.3535, 0.5337, 0.5567], ["O", 0.9163, 0.1003, 0.8782], ["O", 0.1836, 0.1129, 0.8692], ["O", 0.5114, 0.9542, 0.8365], ["O", 0.8101, 0.8584, 0.7347], ["O", 0.5496, 0.9009, 0.639], ["In", 0.0828, 0.0577, 0.9231], ["In", 0.8118, 0.2159, 0.9282], ["In", 0.005, 0.2559, 0.8461], ["O", 0.5921, 0.6371, 0.43], ["O", 0.304, 0.1822, 0.5686], ["O", 0.2926, 0.7483, 0.4701], ["O", 0.1876, 0.4319, 0.673], ["O", 0.8786, 0.5307, 0.6447], ["O", 0.6287, 0.4831, 0.4916], ["O", 0.7727, 0.7536, 0.4672], ["O", 0.784, 0.7611, 0.6058], ["O", 0.7507, 0.0, 0.8025], ["In", 0.2148, 0.7608, 0.9335], ["O", 0.1436, 0.4767, 0.5195], ["In", 0.6558, 0.8947, 0.5791], ["O", 0.9899, 0.1884, 0.9559], ["O", 0.498, 0.7214, 0.8223], ["In", 0.2655, 0.5242, 0.7268], ["O", 0.4214, 0.3086, 0.8885], ["O", 0.0253, 0.0321, 0.5696], ["In", 0.9087, 0.119, 0.5233], ["O", 0.1673, 0.8326, 0.7265], ["O", 0.0542, 0.6942, 0.9651], ["O", 0.6187, 0.1203, 0.4398], ["O", 0.6484, 0.2121, 0.8837], ["In", 0.5346, 0.5901, 0.5709], ["O", 0.4777, 0.435, 0.631], ["O", 0.6141, 0.6194, 0.0027], ["O", 0.9879, 0.7193, 0.5467], ["O", 0.6952, 0.8482, 0.8885], ["O", 0.4095, 0.4898, 0.4552], ["In", 0.9946, 0.3719, 0.6567], ["O", 0.6108, 0.1819, 0.6271]]}, "definitions": "The barrier for holes is the channel's valence edge less the insulator's, and that for electrons is the insulator's conduction edge less the channel's. By our own rule, the glass's valence edge passes over one filled level for every 20 anions, which in oxides usually puts it 0.2 to 0.7 eV under the highest, and with nitrogen can put it further. Its conduction edge passes over up to as many empty levels that are spread over fewer than ten atoms.", "notes_on_the_results": {"why_null": "Most of this design's stacks have no gap, so charge can cross their interfaces and pin the line-up. The mean barriers are left null, as are those of each stack with no gap."}, "run_times": ["r²SCAN and HSE06 on the channel's crystal in our DFT code (8 atoms): 26 s on 16 vCPUs (Intel Xeon).", "melt, quench and vibrations of the glass with PET-MAD, 6 runs (117 atoms): 1,659 to 2,165 s each on 4 vCPUs (AMD EPYC).", "r²SCAN relaxation of the glass in our DFT code, 6 runs (117 atoms): 215 to 881 s each on 16 vCPUs (AMD EPYC, Intel Xeon).", "levels of the glass in our DFT code, once with HSE06 and twice with dielectric-dependent PBE0, 6 runs (117 atoms): 331 to 595 s each on 16 vCPUs (AMD EPYC, Intel Xeon).", "melt and quench of the insulator on the channel with PET-MAD, 10 runs (234 atoms): 634 to 1,646 s each on 16 vCPUs (Intel Xeon).", "r²SCAN relaxation of the stack in our DFT code, 10 runs (234 atoms): 131 to 443 s each on 16 vCPUs (AMD EPYC, Intel Xeon)."]}